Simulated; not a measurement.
{"formula": "Cs2(N3)I", "space_group": "P4/mbm", "property": "relaxed structure and formation energy", "method": {"name": "r²SCAN+rVV10", "program": "dft"}, "notes": ["A learned potential took the relaxation's first steps, and DFT finished it. No distortion of lower symmetry was looked for, except any that an order of spins or orbitals brings, so the crystal may be unstable against one.", "The values with spin–orbit coupling rest on a further run, with no atom moved. All the others leave it out.", "The hull is built from a list of measured and predicted phases of these elements, in the same method. Most of those were relaxed by a learned potential and then loosely by DFT, which in a few left the potential's cell as it was.", "A label such as N1 counts that element's sites, in the structure's order.", "The formation energy is relative to bcc Cs, N₂ molecules and solid I₂.", "Our list of phases has no other structure of this formula, so none was compared.", "r²SCAN makes azides too stable beside N₂. In our tests without dispersion, 11 metal azides all came out below their measured formation enthalpies (Gray and Waddington, 1956, Proc. R. Soc. Lond. A 235, 106), by 0.5 to 1.1 eV for each N₃ group. So an azide can seem stable though the real one would release energy by giving off N₂.", "The gap in r²SCAN+rVV10 is typically 20 to 30% too narrow, by our tests.", "With spin–orbit coupling a gap in r²SCAN+rVV10 is usually too narrow, so it needn't be nearer the real one than the gap without."], "structure": {"cell": {"a": 6.471, "c": 8.374}, "sites": [["Cs", "4e", 0, 0, 0.2606], ["N", "2c", 0, 0.5, 0.5], ["N", "4h", 0.1287, 0.6287, 0.5], ["I", "2d", 0, 0.5, 0]], "relaxed_in": "r²SCAN+rVV10", "before_relaxation": {"source": "a calculated one from the Alexandria database", "space_group": "P4/mbm", "cell": {"a": 6.643, "c": 8.695}, "sites": [["Cs", "4e", 0, 0, 0.2598], ["N", "2c", 0, 0.5, 0.5], ["N", "4h", 0.1267, 0.6267, 0.5], ["I", "2d", 0, 0.5, 0]]}}, "values": {"formation_energy_eV_per_atom": -0.778, "energy_above_hull_meV_per_atom": 0, "cohesive_energy_eV_per_atom": 3.68, "band_gap_eV": 4.53, "gap_is_direct": true, "least_direct_gap_eV": 4.53, "density_g_per_cm3": 4.12, "volume_Å3_per_atom": 29.22, "magnetic_order": "none", "formation_energy_with_spin_orbit_eV_per_atom": -0.774, "band_gap_with_spin_orbit_eV": 4.4, "least_direct_gap_with_spin_orbit_eV": 4.4, "dimensions_of_bonding": 3, "is_polar": false, "nearest_neighbours_Å": {"N–N": 1.18, "Cs–N": 3.24, "Cs–I": 3.9}, "neighbours": {"Cs": "4 N at 3.24 Å and 4 I at 3.90 Å [4 more N at 3.81 Å]", "N1": "2 N at 1.18 Å (180° apart)", "N2": "1 N at 1.18 Å and 4 Cs at 3.24 Å", "I": "8 Cs at 3.90 Å"}, "lowest_mixture_of_other_formulas": [{"formula": "CsN3", "space_group": "I4/mcm", "share_of_atoms": 0.667, "formation_energy_eV_per_atom": -0.25, "structure_is_from": "the Materials Project"}, {"formula": "CsI", "space_group": "Pm-3m", "share_of_atoms": 0.333, "formation_energy_eV_per_atom": -1.802, "structure_is_from": "the Materials Project"}], "energy_above_that_mixture_meV_per_atom": -10}, "notes_on_the_results": {"notes": ["The relaxed crystal is itself among the listed phases, one built by analogy with a form of Rb₂N₃I.", "No moments survive from a start with parallel spins.", "The band gap is direct, at Z."], "on_the_method": {"known_error": "On compounds with a large volume per atom in our tests, it missed measured formation enthalpies by 0.06 eV per atom and volumes by 1.7% on average. Its competing phases and elements may have used any of our builds. Put on one zero, their energies agreed within 0.13 meV per atom in nine of ten, but about one magnetic run in fifty ended in another state."}}, "run_times": {"relaxation_and_ground_state": ["The learned potential PET-MAD, first guess at the structure, which DFT may not use (12 atoms): 14 s on 4 vCPUs (AMD EPYC).", "r²SCAN+rVV10 single point, 3 runs (12 atoms): from 9 s (3×3×3 k-mesh) to 18 s (36 k-points, spin-polarised) on 4 vCPUs (Intel Xeon), summing to 41 s.", "r²SCAN+rVV10 relaxation (12 atoms, 36 k-points, 5 steps): 19 s on 4 vCPUs (Intel Xeon).", "r²SCAN+rVV10 single point with band energies (12 atoms, 36 k-points, bands at 43 k-points): 17 s on 16 vCPUs (AMD EPYC).", "r²SCAN+rVV10 single point with band energies (12 atoms, 36 k-points, bands at 12 k-points): 13 s on 4 vCPUs (Intel Xeon).", "r²SCAN+rVV10+SOC single point with band energies, 2 runs (12 atoms, 3×3×3 k-mesh): 11 s (with a search for the band edges over many further k-points) and 12 s (bands at 11 k-points) on 16 vCPUs (Intel Xeon).", "Together these used 16 vCPU-minutes."]}}